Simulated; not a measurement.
{"formula": "NbCoGe", "space_group": "F-43m", "property": "phonon spectrum", "method": {"name": "harmonic phonons by finite displacements in r²SCAN", "program": "The DFT code for the forces and phonopy 4.13 for the interpolation, with our own scripts for the force constants and sums", "known_error": "In our tests of r²SCAN on insulators without moments, the highest optical frequency at Γ, without any longitudinal shift, was typically 1.3% from the measured one (91 crystals) and the entropy at 298 K 1.2% (62), with nine in ten within about 6 and 4%, but one soft polar mode was 30% too low."}, "notes": ["The force constants are from frozen waves at 8 distinct wavevectors, on a superlattice that is at least 16 Å across.", "The LO–TO splitting is from Born charges and ε∞ found by perturbation theory with r²SCAN.", "The optical frequencies at Γ are without the shift of the longitudinal modes.", "The sums over the modes are given whether or not the crystal survives to each temperature, and leave out anharmonicity and thermal expansion.", "An instability between the calculated wavevectors could be missed, as could a weak one to a uniform strain.", "The Debye temperature is that of a Debye spectrum with the same mean frequency, and can lie far from the usual one, which rests on the sound waves.", "The dispersion's lines are in the reciprocal axes of the conventional cell, and run from Γ up to the wave that doubles the primitive cell. A point with * is interpolated, which is least sure for the lowest branches, and can make a real mode imaginary. At ζ = 0 the longitudinal modes have their shift for that direction.", "The remaining notes are on the crystal's structure and ground state.", "In an intermetallic compound, boride, carbide or silicide of a transition metal, the gap in r²SCAN can be too wide as well as too narrow."], "structure": {"cell": {"a": 5.67}, "sites": [["Nb", "4a", 0, 0, 0], ["Co", "4c", 0.25, 0.25, 0.25], ["Ge", "4b", 0.5, 0.5, 0.5]], "relaxed_in": "r²SCAN", "starting_structure": "a calculated one from the Alexandria database"}, "values": {"has_imaginary_modes": false, "highest_frequency_cm-1": 349, "optical_frequencies_at_gamma_cm-1": [233, 233, 233, 279, 279, 279], "highest_longitudinal_frequency_at_gamma_cm-1": 349, "frequencies_at_zone_boundary_cm-1": {"X": [136, 151, 151, 214, 214, 272, 272, 281, 309], "L": [153, 153, 205, 205, 216, 245, 270, 270, 299]}, "dispersion_cm-1": {"(ζ, 0, 0)": {"ζ = 0": [0, 0, 0, 233, 233, 233, 279, 279, 349], "ζ = 1/4*": [52, 52, 94, 224, 236, 236, 276, 276, 348], "ζ = 1/2": [98, 98, 172, 198, 237, 237, 270, 270, 343], "ζ = 3/4*": [135, 135, 155, 226, 226, 244, 270, 270, 329], "ζ = 1": [136, 151, 151, 214, 214, 272, 272, 281, 309]}, "(ζ, ζ, 0)": {"ζ = 0": [0, 0, 0, 233, 233, 233, 279, 279, 349], "ζ = 1/4*": [73, 75, 128, 225, 226, 240, 274, 278, 340], "ζ = 1/2": [129, 145, 200, 201, 219, 249, 270, 272, 311], "ζ = 3/4*": [140, 168, 170, 197, 234, 258, 270, 283, 294], "ζ = 1": [136, 151, 151, 214, 214, 272, 272, 281, 309]}, "(ζ, ζ, ζ)": {"ζ = 0": [0, 0, 0, 233, 233, 233, 279, 279, 349], "ζ = 1/8*": [46, 46, 81, 232, 232, 233, 278, 278, 345], "ζ = 1/4": [91, 91, 152, 227, 227, 231, 275, 275, 333], "ζ = 3/8*": [132, 132, 204, 216, 216, 231, 272, 272, 314], "ζ = 1/2": [153, 153, 205, 205, 216, 245, 270, 270, 299]}}, "density_of_states": {"bin_width_cm-1": 20, "percent_of_modes": [0, 0, 0, 1, 1, 3, 5, 12, 6, 6, 10, 14, 8, 21, 4, 4, 3, 1]}, "mean_frequency_cm-1": 220, "mean_frequency_by_element_cm-1": {"Nb": 207, "Co": 251, "Ge": 203}, "debye_temperature_of_the_mean_frequency_K": 422, "widest_gap_cm-1": 0, "zero_point_energy_meV_per_atom": 40.9, "vibrational_free_energy_meV_per_atom": {"50 K": 41, "100 K": 39, "200 K": 27, "298 K": 5, "600 K": -105, "1000 K": -309}, "vibrational_entropy_J_per_K_mol_atoms": {"50 K": 1.0, "100 K": 5.9, "200 K": 17.3, "298 K": 25.9, "600 K": 42.4, "1000 K": 55.0}, "isochoric_heat_capacity_J_per_K_mol_atoms": {"50 K": 3.1, "100 K": 11.8, "200 K": 20.1, "298 K": 22.6, "600 K": 24.3, "1000 K": 24.7}, "isochoric_specific_heat_at_298_K_J_per_g_K": 0.302, "mean_on_site_force_constant_N_per_m": {"Nb": 254, "Co": 230, "Ge": 189}, "rms_displacement_along_one_axis_at_298_K_Å": {"Nb": 0.054, "Co": 0.056, "Ge": 0.06}, "rms_displacement_along_one_axis_at_0_K_Å": {"Nb": 0.031, "Co": 0.036, "Ge": 0.036}}, "ground_state": {"method": "r²SCAN", "program": "dft", "energy_above_hull_meV_per_atom": 0, "magnetic_order": "none"}, "notes_on_the_results": {"notes": ["The zone's boundary is listed only where a wave doubles the cell. The softest mode there has 53% of its kinetic energy on Ge and 47% on Nb, and moves the atoms mostly along the wavevector. Ge moves furthest.", "The spectrum has no gap wider than 6 cm⁻¹."]}, "run_times": {"this_property": ["r²SCAN single point, 24 runs: from 6 s (3 atoms, 8×8×8 k-mesh) to 43 s (12 atoms, 128 k-points) on 4 vCPUs (AMD EPYC), summing to 12 min.", "r²SCAN DFPT permittivity and Born charges with their ground state (3 atoms, 7×7×7 k-mesh, further k-points of its own for the field's response): 16 s on 4 vCPUs (AMD EPYC).", "phonopy, phonon spectrum and thermal properties from given force constants (3 atoms): 2 s on 4 vCPUs (AMD EPYC).", "phonopy, phonon density of states from given force constants (3 atoms): 2 s on 4 vCPUs (AMD EPYC).", "phonopy, phonon dispersion from given force constants (3 atoms): 1 s on 4 vCPUs (AMD EPYC).", "Together these used 51 vCPU-minutes."]}}